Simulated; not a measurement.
{"formula": "YNi2Tl", "space_group": "Pmma", "property": "relaxed structure and formation energy", "method": {"name": "r²SCAN", "program": "our DFT code", "known_error": "On alloys and other crystals with few anions or none in our tests, it missed measured formation enthalpies by 0.05 eV per atom and volumes by 1.5% on average. Its competing phases and elements may have used any of our builds. Put on one zero, their energies agreed within 0.13 meV per atom in nine of ten, but about one magnetic run in fifty ended in another state."}, "notes": ["A learned potential took the relaxation's first steps, and DFT finished it. No distortion of lower symmetry was looked for, except any that an order of spins or orbitals brings, so the crystal may be unstable against one.", "The values with spin–orbit coupling rest on a further run, with no atom moved. All the others leave it out. In our tests on six compounds, our DFT code and VASP differed by 0.01 eV per atom on average in the coupling's effect on the formation energy.", "The hull is built from a list of measured and predicted phases of these elements, in the same method. Most of those were relaxed by a learned potential and then loosely by DFT, which in a few left the potential's cell as it was.", "In our tests the cohesive energies of 22 transition metals missed by 0.4 eV per atom on average, and a compound carries its elements' errors in proportion.", "Without spin–orbit coupling, which lowers free atoms of Tl, Pb, Bi and Po, the cohesive energy is too high.", "The states at the Fermi level are averaged over about 0.1 eV.", "A label such as Ni1 counts that element's sites, in the structure's order.", "The formation energy is relative to hcp Y (ferromagnetic in r²SCAN, unlike the real metal; the moments lower that metal by about 40 meV per Y atom), ferromagnetic fcc Ni and hcp Tl.", "Our list of phases has no other structure of this formula, so none was compared."], "structure": {"cell": {"a": 5.089, "b": 3.969, "c": 7.108}, "sites": [["Y", "2e", 0.25, 0, 0.2665], ["Ni", "2b", 0, 0.5, 0], ["Ni", "2e", 0.25, 0, 0.8953], ["Tl", "2f", 0.25, 0.5, 0.6466]], "relaxed_in": "r²SCAN", "before_relaxation": {"source": "a calculated one, made by putting other elements into a structure from the Materials Project or the Crystallography Open Database and relaxing it with the learned potential PET-OMat", "space_group": "Pmma", "cell": {"a": 5.11, "b": 4.007, "c": 7.114}, "sites": [["Y", "2e", 0.25, 0, 0.2678], ["Ni", "2b", 0, 0.5, 0], ["Ni", "2e", 0.25, 0, 0.8946], ["Tl", "2f", 0.25, 0.5, 0.6424]]}}, "values": {"formation_energy_eV_per_atom": -0.331, "energy_above_hull_meV_per_atom": 10, "cohesive_energy_eV_per_atom": 4.21, "band_gap_eV": 0.0, "states_at_fermi_level_per_eV_per_atom": 0.7, "unenhanced_sommerfeld_coefficient_mJ_per_K2_per_mol_of_atoms": 1.64, "density_g_per_cm3": 9.5, "volume_Å3_per_atom": 17.95, "magnetic_order": "none", "formation_energy_with_spin_orbit_eV_per_atom": -0.356, "band_gap_with_spin_orbit_eV": 0.0, "states_at_fermi_level_with_spin_orbit_per_eV_per_atom": 0.69, "dimensions_of_bonding": 3, "is_polar": false, "nearest_neighbours_Å": {"Ni–Ni": 2.47, "Y–Ni": 2.64, "Ni–Tl": 2.66}, "neighbours": {"Y": "7 Ni (1 at 2.64, 2 at 2.79 and 4 at 3.02 Å) and 6 Tl (4 at 3.29 and 2 at 3.35 Å)", "Ni1": "6 Ni (4 at 2.47 and 2 at 2.54 Å), 2 Tl at 2.82 Å and 4 Y at 3.02 Å", "Ni2": "6 Ni (4 at 2.47 and 2 at 2.95 Å), 3 Y (1 at 2.64 and 2 at 2.79 Å) and 2 Tl at 2.66 Å", "Tl": "4 Ni (2 at 2.66 and 2 at 2.82 Å), 6 Y (4 at 3.29 and 2 at 3.35 Å) and 2 Tl at 3.29 Å"}, "shortest_distances_of_other_pairs_Å": {"Y–Y": 3.97}, "lowest_mixture_of_other_formulas": [{"formula": "YNi5", "space_group": "P6/mmm", "share_of_atoms": 0.6, "formation_energy_eV_per_atom": -0.292, "structure_is_from": "the Materials Project"}, {"formula": "Y3Tl5", "space_group": "Cmcm", "share_of_atoms": 0.4, "formation_energy_eV_per_atom": -0.416, "structure_is_from": "the Materials Project"}], "energy_above_that_mixture_meV_per_atom": 10}, "notes_on_the_results": {"notes": ["No lower state came from starting with parallel or opposed spins."]}, "run_times": {"relaxation_and_ground_state": ["Our DFT code, r²SCAN single point, 9 runs (8 atoms): from 15 s (224 k-points, light settings) to 37 s (224 k-points, spin-polarised, light settings) on 4 vCPUs (Intel Xeon), summing to 3.1 min.", "Our DFT code, r²SCAN single point, 3 runs (16 atoms, spin-polarised, light settings): from 18 s (112 k-points) to 27 s (120 k-points) on 16 vCPUs (Intel Xeon), summing to 68 s.", "Our DFT code, r²SCAN relaxation, 2 runs (8 atoms, 5 steps): 10 s (280 k-points) and 19 s (630 k-points) on 16 vCPUs (Intel Xeon).", "Our DFT code, r²SCAN single point with band energies (8 atoms, 320 k-points, bands at 282 k-points): 14 s on 16 vCPUs (Intel Xeon).", "Our DFT code, r²SCAN single point with density of states (8 atoms, 128 k-points, 1,024-point k-mesh for the density of states): 14 s on 4 vCPUs (Intel Xeon).", "Our DFT code, r²SCAN+SOC single point with density of states (8 atoms, 128 k-points, 1,024-point k-mesh for the density of states): 39 s on 16 vCPUs (Intel Xeon).", "Together these used 53 vCPU-minutes."]}}